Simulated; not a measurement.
{"formula": "Lu2NBr3", "space_group": "C2/m", "property": "orbital make-up of the electronic states", "method": {"name": "r²SCAN+rVV10, with Löwdin's projections of the states", "program": "our DFT code", "known_error": "In our tests on 61 crystals, our DFT code and VASP agreed within 0.05 eV on a centre and 1 point on a share nine times in ten, but another choice of orbitals often changes a share by 10 to 60% of itself, and typically moves a centre by 0.1 eV, or by 0.3 for an early metal's d and 0.7 for a metal's p."}, "notes": ["Our DFT code projects the states on free atoms' orbitals, made orthogonal by Löwdin's method, and our own script averages over energy, so counts and shares are approximate.", "A shell's centre is the mean energy of the middle 80% of its filled states, over all its element's atoms, and its marks are the means around their 10% and 90% points. Its count includes its share of the bonds, so a formally empty shell has one too.", "What a shell has below the lowest energy that is counted, as in the 2s bands of N, O and F, is left out, so its count can be short.", "Energies are from the valence-band top, and states are counted down to −12 eV. A shell may have gaps between its marks, so its centre is a mean and needn't be a level. Weight in a distant band can pull a mark far out, and the centre too.", "The shares of the highest filled and the lowest empty state are means over any states that are degenerate with them. Those within 0.3 eV can differ, since a flatter band nearby can outweigh that state.", "The rest of the states lies in shells that aren't named, such as most elements' outer s, or in no orbital, as between the atoms. Most metals' empty p shells aren't projected on, so their neighbours' counts and shares take in part of that weight.", "The d shell of Lu is wide enough to take in part of the neighbours' states, so its weight in the filled states can be too high.", "r²SCAN puts Lu's filled 4f levels too high, so their centre is too shallow, and their share of the highest filled states can be too high.", "These states are calculated without spin–orbit coupling, which would split Br 4p and Lu 4f.", "The remaining notes are on the crystal's structure and ground state.", "The gap of a halide in r²SCAN+rVV10 is typically 25 to 35% too narrow, by our tests."], "values": {"filled_shells": {"Lu 5d": {"electrons_per_atom": 1.5, "centre_eV": -2.39, "lower_mark_eV": -4.1, "upper_mark_eV": -0.7}, "Lu 4f": {"electrons_per_atom": 14.0, "centre_eV": -3.36, "lower_mark_eV": -3.5, "upper_mark_eV": -3.1}, "N 2p": {"electrons_per_atom": 4.2, "centre_eV": -1.33, "lower_mark_eV": -3.4, "upper_mark_eV": -0.3}, "Br 4p": {"electrons_per_atom": 5.3, "centre_eV": -2.7, "lower_mark_eV": -4.1, "upper_mark_eV": -1.2}}, "shares_within_0.3_eV_of_the_valence_band_top_percent": {"N 2p": 70, "Br 4p": 12, "Lu 5d": 11, "Lu 4f": 5, "the rest": 3}, "shares_within_0.3_eV_of_the_conduction_band_bottom_percent": {"Lu 5d": 68, "Br 4p": 18, "N 2p": 2, "the rest": 11}, "shares_of_the_highest_filled_state_percent": {"N 2p": 77, "Lu 5d": 8, "Br 4p": 7, "Lu 4f": 4, "the rest": 3}, "shares_of_the_lowest_empty_state_percent": {"Lu 5d": 70, "Br 4p": 18, "N 2p": 1, "the rest": 11}}, "structure": {"cell": {"a": 16.937, "b": 3.746, "c": 10.963, "beta": 122.76}, "sites": [["Lu", "4i", 0.0779, 0, 0.4576], ["Lu", "4i", 0.366, 0, 0.2148], ["N", "4i", 0.0746, 0, 0.6544], ["Br", "4i", 0.1649, 0, 0.015], ["Br", "4i", 0.2781, 0, 0.3838], ["Br", "4i", 0.454, 0, 0.7577]], "relaxed_in": "r²SCAN+rVV10", "starting_structure": "a calculated one from the Alexandria database"}, "ground_state": {"method": "r²SCAN+rVV10", "program": "our DFT code", "energy_above_hull_meV_per_atom": 46, "magnetic_order": "none"}, "run_times": {"this_property": ["Our DFT code, r²SCAN+rVV10 single point with density of states (12 atoms, 7×7×7 k-mesh, 16×16×16 k-mesh for the density of states): 3.8 min on 16 vCPUs (Intel Xeon)."]}}